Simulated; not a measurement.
{"conductor": "TiSi2 (C54)", "space_group": "Fddd", "boundary": "(103) twin boundary", "disorientation_deg": 61, "series": ["The resistance of grain boundaries in TiSi2 (C54): twins by 180° about the boundary's normal", "The resistance of the (103) twin boundary in C54 conductors"], "method": "Landauer transmission at zero bias between two semi-infinite perfect crystals, from plane-wave PAW DFT in our DFT code, in r²SCAN, PBEsol and LAK (the meta-GGA of Lebeda, Aschebrock and Kümmel), all on one structure. The junction's potential comes from a slab of 234 atoms, with about 15 Å or more of each crystal, k-points that span 38 Å or more, a Gaussian smearing of 0.1 eV and no search for lower electronic states. The program then solved that slab again with Fermi–Dirac occupations at 300 K, on k-points that it chose for an error of 1% in the resistance (81 inequivalent ones in r²SCAN, where the table of runs counts the first run's). Each crystal's potential comes from a bulk run of its own. The plane waves fade out smoothly around 360 eV in r²SCAN, 330 eV in PBEsol and 570 eV in LAK. The conductance per area, G, is averaged over the electrons' energies at 300 K, with the atoms at rest, and is summed over 347 inequivalent k-points in r²SCAN, which the program refined. With G₁ and G₂ the perfect crystals' ballistic conductances, the specific resistance is 1/G − (1/G₁ + 1/G₂)/2, a formula that takes the arriving electrons' directions to be randomised. 1 fΩ m² is 10⁻¹⁵ Ω m².", "structure_found_by": "The clean boundary is flat, ordered and at 0 K. 643 trials on interatomic potentials, ranked by the learned potential PET-MAD, proposed its forms, at the crystal's own composition. r²SCAN relaxed the best in a periodic bicrystal, whose boundaries are about 12 Å apart, and this is the lowest that ended soundly, or the simplest that ties with it. It was then set between two perfect crystals at r²SCAN's lattice, which were held at the offset of that bicrystal's grains, and r²SCAN relaxed the 18 Å between them again, in a slab with about 7 Å or more of each.", "tests": "On 15 ordered grain boundaries in 11 conductors, 25 Å of each crystal in the slab changed the resistance by at most 0.5%. Relaxing a region about 10 Å thicker around each of those boundaries changed its resistance by at most 2%. As a second code, SIESTA with TBtrans repeated 200 of our smaller ordered boundaries in PBEsol, on the same structures and by the same formula. Of those, 95 had a guest, and 183 were drawn at random. It gave no result on 2 more. Our DFT code's whole resistance differed from SIESTA's by a median 1.3%, and by at most 20%.", "lab_check": "We found no usable measurement of the resistance of a boundary or fault in such a compound. On elemental metals' clean boundaries this method missed its lab check, as in earlier studies, since real polycrystals resisted up to several times as much.", "results": {"r²SCAN": {"specific_resistance_fOhm_m2": 1.14, "conductance_per_fOhm_m2": 0.3522, "perfect_crystal's_ballistic_conductance_per_fOhm_m2": 0.587, "percent_of_channels_reflected": 40.0, "program's_estimate_of_the_k_sum's_error_in_the_conductance_percent": 0.6}, "PBEsol": {"specific_resistance_fOhm_m2": 1.14, "conductance_per_fOhm_m2": 0.3516, "perfect_crystal's_ballistic_conductance_per_fOhm_m2": 0.587, "percent_of_channels_reflected": 40.1, "program's_estimate_of_the_k_sum's_error_in_the_conductance_percent": 0.6}, "LAK": {"specific_resistance_fOhm_m2": 1.12, "conductance_per_fOhm_m2": 0.3552, "perfect_crystal's_ballistic_conductance_per_fOhm_m2": 0.591, "percent_of_channels_reflected": 39.9, "program's_estimate_of_the_k_sum's_error_in_the_conductance_percent": 0.6}}, "range_across_methods_as_percent_of_their_mean": 1.4, "resistivity_that_one_such_boundary_across_a_line_every_10_nm_would_add_uOhm_cm": {"r²SCAN": 11.4, "PBEsol": 11.4, "LAK": 11.2}, "copper_calculated_likewise": {"boundary": "Σ5 (210)[001] symmetric tilt boundary", "specific_resistance_fOhm_m2": {"r²SCAN": 0.142, "PBEsol": 0.14, "LAK": 0.146}, "this_boundary's_over_that": {"r²SCAN": 8.0, "PBEsol": 8.1, "LAK": 7.7}}, "the_boundary": {"about": "In r²SCAN, for the clean boundary in the periodic bicrystal. A bond joins unlike atoms within 3.47 Å. An atom is disturbed if its neighbours lie, as a root mean square, over a tenth of the shortest bond from their places in either grain.", "lattice_constants_A": [4.779, 8.228, 8.521], "energy_J_m2": 0.776, "excess_volume_A3_per_A2": 0.08, "repeat's_area_A2": 68.6, "the_boundary's_plane_is": "a mirror", "disturbed_atoms_per_nm2": 26.2, "net_bonds_missing_per_nm2": 5.8, "shortest_distances_A": {"bicrystal": {"Si–Si": 2.47, "Si–Ti": 2.5, "Ti–Ti": 2.66}, "bulk": {"Si–Si": 2.52, "Si–Ti": 2.55, "Ti–Ti": 3.19}}}, "its_electrons": {"method": "r²SCAN", "percent_reflected_at_0.15_eV_below_the_Fermi_level_at_it_and_0.15_eV_above": [36, 40, 42], "least_and_most_Bader_charge_e": {"between_the_crystals": {"Ti": [1.17, 1.25], "Si": [-0.69, -0.46]}, "in_the_lower_crystal": {"Ti": 1.25, "Si": -0.62}}}, "structure": {"repeat_in_the_plane_A": [[8.228, 0.0, 0.0], [0.0, 8.339, 0.0]], "lower_crystal": {"fills_the_heights_below_A": 3.092, "vectors_A": [[-8.228, 0.0, 0.0], [0.0, -8.339, 0.0], [4.114, -2.054, 1.2209]], "atoms_A": [["Ti", 5.142, 6.316, 8.586], ["Ti", 3.085, 6.254, 6.144], ["Si", -0.309, 6.193, 3.702], ["Si", 2.366, 6.193, 3.702], ["Si", 0.309, 6.254, 6.144], ["Si", 5.862, 6.254, 6.144]]}, "atoms_between_A": [["Ti", 5.145, 6.19, 3.701], ["Ti", 3.083, 2.021, 3.701], ["Si", 0.309, 2.025, 3.7], ["Si", 5.861, 2.024, 3.701], ["Si", 7.919, 6.195, 3.7], ["Si", 2.367, 6.194, 3.701], ["Ti", 1.03, 4.139, 4.929], ["Ti", 7.198, 8.308, 4.929], ["Si", 4.423, 8.305, 4.921], ["Si", 1.746, 8.307, 4.924], ["Si", 3.805, 4.136, 4.921], ["Si", 6.482, 4.137, 4.924], ["Si", 5.863, 6.252, 6.148], ["Si", 7.918, 2.086, 6.144], ["Si", 0.31, 6.255, 6.144], ["Si", 2.365, 2.083, 6.148], ["Ti", 5.145, 2.082, 6.137], ["Ti", 3.083, 6.251, 6.137], ["Si", 4.42, 4.202, 7.353], ["Si", 3.808, 0.032, 7.353], ["Ti", 7.201, 4.201, 7.368], ["Ti", 1.027, 0.032, 7.368], ["Si", 1.755, 4.192, 7.371], ["Si", 6.473, 0.023, 7.371], ["Si", 5.865, 2.145, 8.564], ["Si", 2.363, 6.315, 8.564], ["Si", 7.918, 6.327, 8.59], ["Si", 0.31, 2.158, 8.59], ["Ti", 5.141, 6.309, 8.603], ["Ti", 3.087, 2.139, 8.603], ["Si", 3.818, 4.25, 9.802], ["Si", 4.41, 0.081, 9.802], ["Si", 1.755, 0.097, 9.819], ["Si", 6.473, 4.267, 9.819], ["Ti", 1.037, 4.269, 9.834], ["Ti", 7.191, 0.1, 9.834], ["Ti", 5.142, 2.206, 10.956], ["Ti", 3.086, 6.375, 10.956], ["Si", 7.917, 2.248, 11.04], ["Si", 0.311, 6.417, 11.04], ["Si", 2.287, 2.246, 11.056], ["Si", 5.941, 6.415, 11.056], ["Si", 6.509, 0.344, 12.288], ["Si", 4.473, 4.412, 12.288], ["Si", 3.755, 0.243, 12.288], ["Si", 1.719, 4.513, 12.288], ["Ti", 7.215, 4.39, 12.288], ["Ti", 1.013, 0.221, 12.288], ["Si", 2.287, 2.246, 13.521], ["Si", 5.941, 6.415, 13.521], ["Si", 0.311, 6.417, 13.537], ["Si", 7.917, 2.248, 13.537], ["Ti", 5.142, 2.206, 13.62], ["Ti", 3.086, 6.375, 13.62], ["Ti", 1.037, 4.269, 14.742], ["Ti", 7.191, 0.1, 14.742], ["Si", 6.473, 4.267, 14.757], ["Si", 1.755, 0.097, 14.757], ["Si", 3.818, 4.25, 14.775], ["Si", 4.41, 0.081, 14.775], ["Ti", 3.087, 2.139, 15.973], ["Ti", 5.141, 6.309, 15.973], ["Si", 7.918, 6.327, 15.986], ["Si", 0.31, 2.158, 15.986], ["Si", 2.363, 6.315, 16.012], ["Si", 5.865, 2.145, 16.012], ["Si", 1.755, 4.192, 17.205], ["Si", 6.473, 0.023, 17.205], ["Ti", 1.027, 0.032, 17.209], ["Ti", 7.201, 4.201, 17.209], ["Si", 3.808, 0.032, 17.223], ["Si", 4.42, 4.202, 17.223], ["Si", 2.365, 2.083, 18.428], ["Si", 0.31, 6.255, 18.432], ["Si", 7.918, 2.086, 18.432], ["Si", 5.863, 6.252, 18.428], ["Ti", 3.083, 6.251, 18.439], ["Ti", 5.145, 2.082, 18.439], ["Ti", 7.198, 8.308, 19.647], ["Ti", 1.03, 4.139, 19.647], ["Si", 3.805, 4.136, 19.655], ["Si", 6.482, 4.137, 19.652], ["Si", 4.423, 8.305, 19.655], ["Si", 1.746, 8.307, 19.652], ["Ti", 3.083, 2.021, 20.875], ["Ti", 5.145, 6.19, 20.875], ["Si", 7.919, 6.195, 20.877], ["Si", 2.367, 6.194, 20.875], ["Si", 0.309, 2.025, 20.877], ["Si", 5.861, 2.024, 20.875]], "upper_crystal": {"fills_the_heights_above_A": 21.484, "vectors_A": [[8.228, 0.0, 0.0], [0.0, 8.339, 0.0], [-4.114, 2.054, 1.2209]], "atoms_A": [["Ti", 3.085, 2.023, 20.874], ["Ti", 5.142, 2.085, 18.432], ["Si", 8.537, 2.146, 15.99], ["Si", 5.862, 2.146, 15.99], ["Si", 7.919, 2.085, 18.432], ["Si", 2.366, 2.085, 18.432]]}}, "run_times": ["r²SCAN relaxation between two leads, in our DFT code (162 atoms): 12 s on one H200.", "r²SCAN transmission in our DFT code (234 atoms): 195 s on one H200.", "PBEsol transmission in our DFT code (234 atoms): 178 s on one H200.", "LAK transmission in our DFT code (234 atoms): 354 s on one H200."]}